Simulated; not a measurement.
{"formula": "C15H9BrCl2O", "space_group": "P2_1", "property": "relaxed structure and formation energy", "method": {"name": "r²SCAN+rVV10", "program": "dft", "known_error": "On molecular and organic crystals with hydrogen in our tests, none with a Hubbard U, it put 14 formation energies 0.1 eV per atom below their measured enthalpies, and made volumes 5% too small, on average. Its competing phases and elements may have used any of our builds. Put on one zero, their energies agreed within 0.13 meV per atom in nine of ten, but about one magnetic run in fifty ended in another state."}, "notes": ["The hull is built from a list of measured and predicted phases of these elements, in the same method. Most of those were relaxed by a learned potential and then loosely by DFT, which in a few left the potential's cell as it was.", "The formation energy leaves out zero-point energy, which matters with so much hydrogen.", "The cohesive energy is relative to free atoms, and not to free molecules.", "An organic compound can lie far above the hull and still keep, since its bonds change only over high barriers.", "The groups are judged by their atoms' distances, and leave out bonds to metals.", "A label such as C1 counts that element's sites, in the structure's order.", "The formation energy is relative to graphite, H₂ molecules, O₂ molecules, solid Br₂ and Cl₂ molecules.", "Our list of phases has no other structure of this formula, so none was compared.", "In a crystal of molecules, the gap in r²SCAN+rVV10 was typically 35 to 45% narrower than by G₀W₀ in our tests."], "structure": {"cell": {"a": 7.495, "b": 9.741, "c": 9.564, "beta": 109.22}, "sites": [["C", "2a", 0.0001, 0, 0.2457], ["C", "2a", 0.0129, 0.1103, 0.1571], ["C", "2a", 0.0744, 0.0068, 0.399], ["C", "2a", 0.0993, 0.2306, 0.2225], ["C", "2a", 0.1545, 0.1291, 0.4631], ["C", "2a", 0.1688, 0.2432, 0.3775], ["C", "2a", 0.2525, 0.3643, 0.4604], ["C", "2a", 0.3145, 0.486, 0.428], ["C", "2a", 0.3364, 0.9166, 0.1052], ["C", "2a", 0.3504, 0.0133, 0.0028], ["C", "2a", 0.375, 0.597, 0.5399], ["C", "2a", 0.4307, 0.9393, 0.2547], ["C", "2a", 0.4483, 0.6535, 0.8046], ["C", "2a", 0.46, 0.131, 0.0459], ["C", "2a", 0.4619, 0.5585, 0.6989], ["H", "2a", 0.0418, 0.6009, 0.9624], ["H", "2a", 0.0718, 0.9178, 0.466], ["H", "2a", 0.11, 0.3151, 0.1527], ["H", "2a", 0.2103, 0.137, 0.5827], ["H", "2a", 0.2664, 0.3558, 0.5769], ["H", "2a", 0.247, 0.8273, 0.0693], ["H", "2a", 0.3667, 0.7462, 0.7678], ["H", "2a", 0.412, 0.8663, 0.3343], ["H", "2a", 0.4686, 0.205, 0.9639], ["O", "2a", 0.3549, 0.7179, 0.5036], ["Br", "2a", 0.3183, 0.5373, 0.2379], ["Cl", "2a", 0.1069, 0.3492, 0.8366], ["Cl", "2a", 0.2183, 0.9907, 0.8179]], "relaxed_in": "r²SCAN+rVV10", "before_relaxation": {"source": "a measured one from the Crystallography Open Database", "space_group": "P2_1", "cell": {"a": 7.742, "b": 9.798, "c": 9.672, "beta": 109.08}, "sites": [["C", "2a", 0.0028, 0, 0.2478], ["C", "2a", 0.0093, 0.1102, 0.1604], ["C", "2a", 0.0786, 0.0048, 0.3994], ["C", "2a", 0.0928, 0.2297, 0.2258], ["C", "2a", 0.1567, 0.1275, 0.4629], ["C", "2a", 0.1645, 0.2407, 0.3785], ["C", "2a", 0.2468, 0.3626, 0.461], ["C", "2a", 0.3109, 0.4816, 0.4271], ["C", "2a", 0.3414, 0.9197, 0.1113], ["C", "2a", 0.3562, 0.0176, 0.0109], ["C", "2a", 0.3742, 0.5951, 0.5351], ["C", "2a", 0.4331, 0.9422, 0.2593], ["C", "2a", 0.4479, 0.6538, 0.7982], ["C", "2a", 0.4615, 0.1332, 0.0542], ["C", "2a", 0.4622, 0.5587, 0.6945], ["H", "2a", 0.0427, 0.6041, 0.943], ["H", "2a", 0.0774, 0.927, 0.4578], ["H", "2a", 0.1016, 0.305, 0.1665], ["H", "2a", 0.2057, 0.1339, 0.5665], ["H", "2a", 0.2575, 0.3567, 0.5615], ["H", "2a", 0.2704, 0.8396, 0.0794], ["H", "2a", 0.3753, 0.7333, 0.767], ["H", "2a", 0.4239, 0.8772, 0.3294], ["H", "2a", 0.4717, 0.1976, 0.984], ["O", "2a", 0.3501, 0.7137, 0.4961], ["Br", "2a", 0.3167, 0.5276, 0.2376], ["Cl", "2a", 0.1006, 0.349, 0.8331], ["Cl", "2a", 0.2305, 0.9949, 0.8269]]}}, "values": {"formation_energy_eV_per_atom": -0.044, "energy_above_hull_meV_per_atom": 240, "cohesive_energy_eV_per_atom": 5.17, "band_gap_eV": 2.45, "gap_is_direct": false, "least_direct_gap_eV": 2.47, "density_g_per_cm3": 1.79, "volume_Å3_per_atom": 11.77, "magnetic_order": "none", "covalent_groups_of_non_metals_per_formula_unit": {"C15H9BrCl2O": 1}, "dimensions_of_bonding": 0, "is_polar": true, "nearest_neighbours_Å": {"C–H": 1.08, "C–O": 1.22, "C–C": 1.35, "C–Cl": 1.73, "C–Br": 1.89}, "neighbours": {"C1 and C10": "2 C at 1.39 Å (121 to 122° apart) and 1 Cl at 1.73 Å", "C2, C3, C4, C5, C7, C9, C12, C13 and C14": "1 H at 1.08 to 1.09 Å and 2 C at 1.35 to 1.45 Å (C–C–C 118 to 135°)", "C6 and C15": "3 C at 1.40 to 1.49 Å", "C8": "2 C at 1.35 and 1.48 Å (121° apart) and 1 Br at 1.89 Å", "C11": "1 O at 1.22 Å and 2 C at 1.48 and 1.49 Å", "H1, H2, H3, H4, H5, H6, H7, H8 and H9": "1 C at 1.08 to 1.09 Å", "O": "1 C at 1.22 Å", "Br": "1 C at 1.89 Å", "Cl1 and Cl2": "1 C at 1.73 Å"}, "lowest_mixture_of_other_formulas": [{"formula": "C", "share_of_atoms": 0.5}, {"formula": "CH4", "space_group": "I-43m", "share_of_atoms": 0.179, "formation_energy_eV_per_atom": -0.258, "structure_is_from": "the Materials Project"}, {"formula": "(H3O)Br", "space_group": "R3m", "share_of_atoms": 0.179, "formation_energy_eV_per_atom": -0.827, "structure_is_from": "the Materials Project"}, {"formula": "HCl", "space_group": "Cmc2_1", "share_of_atoms": 0.143, "formation_energy_eV_per_atom": -0.632, "structure_is_from": "the Materials Project"}], "energy_above_that_mixture_meV_per_atom": 240}, "measured": ["Measured at 120 K: a = 7.742 Å, b = 9.798 Å, c = 9.672 Å and β = 109.08° (Harrison et al., Acta Crystallographica E, 2009; COD 2223918). The relaxed volume is 4.9% smaller. In the measured cell, the relaxed fractional coordinates put every atom but H within 0.12 Å of its measured place, and every H within 0.22 Å. A measured place of H is often rough, above all where it was found with X-rays, which hardly see H and put it too near the atom that it is bonded to."], "notes_on_the_results": {"notes": ["DFT reaches this structure both by itself and after a learned potential has taken the relaxation's first steps. No distortion of lower symmetry was looked for, except any that an order of spins or orbitals brings, so the crystal may be unstable against one.", "The strongest bonds, judged by their lengths, form separate C₁₅H₉OBrCl₂ groups, and the shortest contact between those is H–O at 2.31 Å. Between atoms other than H it is C–O at 3.18 Å.", "No moments survive from a start with parallel spins.", "The band gap is indirect, from the zone-boundary point k = (0.5, 0, −0.5) to Γ. The least direct gap lies at the zone-boundary point k = (0.5, 0, 0). Here k is in the reciprocal axes of the conventional cell."]}, "run_times": {"relaxation_and_ground_state": ["The learned potential PET-MAD, first guess at the structure, which DFT may not use (56 atoms): 57 s on 4 vCPUs (AMD EPYC).", "r²SCAN+rVV10 single point, 2 runs (56 atoms, 16 k-points, spin-polarised): 32 to 35 s each on 16 vCPUs (Intel Xeon).", "r²SCAN+rVV10 relaxation, 5 runs (56 atoms): from 17 s (12 k-points, 5 steps) to 91 s (16 k-points, 17 steps) on 16 vCPUs, summing to 3.4 min.", "r²SCAN+rVV10 single point with band energies, 2 runs (56 atoms, 20 k-points): 29 s (bands at 25 k-points) and 37 s (bands at 51 k-points) on 16 vCPUs (Intel Xeon).", "Together these used 94 vCPU-minutes."]}}